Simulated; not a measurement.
{"formula": "CrPO4·H2O", "space_group": "C2/c", "property": "magnetic ground state among collinear orders", "method": {"name": "r²SCAN+U (U = 1 eV on Cr)", "program": "dft", "known_error": "On oxides and halides with a U in our tests, it told rightly whether a magnet has a net moment or is an antiferromagnet in 158 of 184, missed measured ordered moments by 0.3 μB on average, and gave an order to 10 of 11 that really have none. Its competing phases and elements may have used any of our builds. Put on one zero, their energies agreed within 0.13 meV per atom in nine of ten, but about one magnetic run in fifty ended in another state."}, "notes": ["The moments are spins alone, and a site's is that within a sphere whose radius is about 0.4 of its atom's shortest bond.", "In our tests on oxides, the gap in r²SCAN with a U missed measured ones by 0.5 eV on average, and was about as often too wide as too narrow."], "caution": "Some of these results are doubtful; see the notes after them.", "structure": {"cell": {"a": 6.562, "b": 7.768, "c": 7.283, "beta": 116.18}, "sites": [["Cr", "4c", 0.25, 0.25, 0], ["H", "8f", 0.0928, 0.0445, 0.7005], ["P", "4e", 0, 0.4185, 0.25], ["O", "4e", 0, 0.8786, 0.25], ["O", "8f", 0.0212, 0.3086, 0.0864], ["O", "8f", 0.2148, 0.4661, 0.8476]], "relaxed_in": "r²SCAN+U (U = 1 eV on Cr)", "starting_structure": "a guess, made by putting other elements into another crystal's structure, and relaxing or resizing it with learned potentials"}, "values": {"magnetic_order": "ferromagnetic", "kind_of_order_is_decided_in_this_method": true, "net_moment_μB_per_formula_unit": 3.0, "magnetisation_T": 0.42, "site_moments_μB": {"Cr": 2.4}, "list_of_orders": [{"order": "parallel spins", "energy_meV_per_magnetic_atom": 0}, {"order": "spins opposed in none of the Cr–Cr pairs at 3.67 Å, half at 5.08 Å and half at 5.32 Å", "energy_meV_per_magnetic_atom": 1.2}, {"order": "spins opposed in none of the Cr–Cr pairs at 3.67 Å, all at 5.08 Å and all at 5.32 Å", "energy_meV_per_magnetic_atom": 1.6}, {"order": "spins opposed in half of the Cr–Cr pairs at 3.67 Å, half at 5.08 Å and none at 5.32 Å", "energy_meV_per_magnetic_atom": 2.2}, {"order": "spins opposed in all of the Cr–Cr pairs at 3.67 Å, all at 5.08 Å and none at 5.32 Å", "energy_meV_per_magnetic_atom": 4.4}]}, "ground_state": {"method": "r²SCAN+U", "program": "dft", "energy_above_hull_meV_per_atom": 0}, "notes_on_the_results": {"notes": ["By their coarse meshes of k-points, the list's energies can be several meV off.", "This is the lowest state found from 11 collinear starts. The list's distances and energies, per Cr, are from rougher runs with fewer k-points, on the structure relaxed from parallel spins. With the full k-points, and relaxed only where that promised a gain, the best other state lies 1.2 meV per Cr higher. The list leaves out further states, from +2.9 up."]}}